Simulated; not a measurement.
{"formula": "Na3Bi", "space_group": "Fm-3m", "property": "lattice thermal conductivity", "of": {"temperature_K": 300}, "method": {"name": "the phonons' Boltzmann equation with three-phonon, four-phonon and isotope scattering, and wave-like tunnelling between branches, on forces from r²SCAN+rVV10", "program": "The DFT code, phono3py 4.13 and FourPhonon 1.3, with our own scripts for the force constants", "known_error": "In our tests near 300 K, some in PBEsol, crystals that were too anharmonic for this method or had imaginary modes came out at 0.3 to 4 times the measured value."}, "notes": ["An element's sites are numbered in the order in which the structure lists them.", "Wavevectors q are in the reciprocal axes of the conventional cell.", "The vibrations are calculated without spin–orbit coupling, which can shift them with such heavy atoms.", "The remaining notes are on the crystal's structure and ground state.", "Without spin–orbit coupling, the gap in r²SCAN+rVV10 of a compound of Pb, Bi or Po can be far wider than the real one, as it is in PbTe and Bi₂Te₃.", "With spin–orbit coupling a gap in r²SCAN+rVV10 is usually too narrow, so it needn't be nearer the real one than the gap without."], "caution": "Some of these results are doubtful; see the notes after them.", "values": {"conductivity_W_per_m_K": null}, "structure": {"cell": {"a": 7.564}, "sites": [["Na", "4a", 0, 0, 0], ["Na", "8c", 0.25, 0.25, 0.25], ["Bi", "4b", 0.5, 0.5, 0.5]], "relaxed_in": "r²SCAN+rVV10", "starting_structure": "a calculated one from the Materials Cloud three-dimensional crystals database, as copied in the data set Massive Atomic Diversity"}, "ground_state": {"method": "r²SCAN+rVV10", "program": "dft", "energy_above_hull_meV_per_atom": 10, "magnetic_order": "none"}, "notes_on_the_results": {"notes": ["The conductivity isn't settled, since at 300 K the calculated widths of its phonons are on average 15.2% of their frequencies, counting none as over 100%, and we trust this perturbation theory only up to 8%. Without four-phonon scattering, whose calculated rates are unsure once they are so high, the mean width would be 8.7%. The fitted force constants give no imaginary phonon.", "The solution itself came to 0.70 W/(m K), as a mean over directions. That and the figures below may be far off, and count as no values. In our tests, crystals that were too anharmonic mostly came out at 0.4 to 0.9 times their measured conductivities, but CuI at 4 times. The force constants were fitted to the forces in 72 randomly displaced supercells, without the long-range forces of Born charges, for which the crystal's gap in r²SCAN+rVV10 is too narrow.", "The heat capacity is 1.49 MJ/(m³ K). In displacements as large as classical thermal motion's, the cubic forces are 25% of the harmonic ones. The strongest bonds set that figure, which says little of a loosely held atom. Over all the modes, most of which carry little heat, the phonons' widths are on average 15.2% of their frequencies, and would be 8.7% without four-phonon scattering. Four-phonon collisions make 30% of the scattering of those that carry the heat.", "Half of the heat is carried by phonons below 34 cm⁻¹, and nine tenths below 148, in a spectrum that reaches 201 and whose widest gap runs from 121 to 131. Half is carried by free paths of over 2.5 nm, in modes that hold 2.8% of the heat capacity. Half is carried by phonons that are faster than 1.9 km/s, and half by those that live longer than 1.4 ps. These medians follow whichever modes still carry the heat, so more scattering can raise them.", "By frequency, in steps of 20 cm⁻¹ from zero, the shares of the heat are 20, 38, 15, 7, 4, 2, 1, 6 and 5%, with 2% above 180. By branch, counted from the lowest at each wavevector, the first 6 carry 28, 22, 25, 3, 2 and 5%, and the other 6 together 14%.", "These are the 8 modes with the largest shares of the heat on this mesh of 3,375 wavevectors, each with its number of equivalent wavevectors, its frequency, speed and lifetime, and their joint share: branch 3 at q = (1/15, 1/15, 1/15), ×8, 18 cm⁻¹, 3.5 km/s, 12 ps, 4.8%; branch 3 at q = (1/5, 1/15, 1/15), ×24, 30 cm⁻¹, 3.1 km/s, 3.9 ps, 2.6%; branch 2 at q = (1/5, 1/15, 1/15), ×24, 21 cm⁻¹, 2.2 km/s, 7.2 ps, 2.5%; branch 1 at q = (1/5, 1/15, 1/15), ×24, 15 cm⁻¹, 2.1 km/s, 7.8 ps, 2.5%; branch 2 at q = (2/15, 0, 0), ×6, 14 cm⁻¹, 2.4 km/s, 17 ps, 2.2%; branch 1 at q = (2/15, 0, 0), ×6, 14 cm⁻¹, 2.4 km/s, 17 ps, 2.2%; branch 3 at q = (2/15, 0, 0), ×6, 15 cm⁻¹, 2.4 km/s, 16 ps, 2.1%; branch 2 at q = (2/15, 2/15, 0), ×12, 20 cm⁻¹, 2.4 km/s, 8.7 ps, 1.8%. The modes nearest Γ also stand for the longer waves that the mesh misses, so their shares, and those of the lowest frequencies, depend on the mesh. The four-phonon rates are sampled at random, so the lifetime and share of a mode that is scattered mostly that way can be far off.", "It would be 43% higher without four-phonon scattering, the same with one isotope of each element, and 1% lower by relaxation times, which treat every collision as resisting the flow. Tunnelling between modes gives 29% of it, or 0.20 W/(m K), which is left out of the shares of the heat above. Our own correction for the longest sound waves, which phono3py's mesh samples poorly, gives 5% of the conductivity. In grains of 100 nm, whose walls scatter every phonon, it is 0.66 W/(m K), or 94% as much. That includes 0.20 W/(m K) of tunnelling, which was calculated again with the walls' scattering added to the modes' widths. Of the heat in those grains, tunnelling aside, half is carried below 37 cm⁻¹ and nine tenths below 150, and the lowest three branches carry 73%. Tunnelling isn't calculated again for the mean values without four-phonon scattering and with one isotope of each element, but is held at 0.20 W/(m K).", "By the fitted force constants, the lowest optical mode at Γ is 83 cm⁻¹, with 80% of its kinetic energy on Na (66% on Na1 and 14% on Na2) and 20% on Bi; and the lowest mode of the waves that double the cell, at X, is 20 cm⁻¹, moving the atoms mostly across the wavevector, with 51% of its kinetic energy on Bi and 49% on Na (33% on Na1 and 16% on Na2). Under 40 cm⁻¹ the fit can be off by tens of cm⁻¹, and can hide a weak instability. A mode can be low because its atoms are heavy, so these shares needn't show which atom is held most loosely.", "At 300 K its phonons are strongly damped. Heat then also shifts their frequencies, which is left out, and can change the value by a third or more.", "A separate calculation of its harmonic spectrum, by frozen waves, found no imaginary mode at its own wavevectors.", "The remaining notes are on the crystal's structure and ground state.", "The crystal lies 10 meV per atom above another structure of this formula, a measured one (COD 1010291) in space group P6_3/mmc."]}, "run_times": {"this_property": ["Drawing of randomly displaced supercells: 1 s on 4 vCPUs (Intel Xeon).", "r²SCAN+rVV10 single point, 76 runs: from 4 s (16 atoms, 45 k-points) to 50 s (32 atoms, 4×4×4 k-mesh) on 16 vCPUs, summing to 18 min.", "phono3py and FourPhonon, phonon Boltzmann transport with three-phonon scattering and randomly sampled four-phonon processes, after a fit of force constants to given forces (4 atoms, 3,375 three-phonon q-points): 93 s on 16 vCPUs (AMD EPYC).", "Together these used 5.3 vCPU-hours."]}}